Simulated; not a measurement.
{"material": "amorphous Si₈₄Al₁₀P₆ oxide", "nominal_atomic_percent": {"Al": 3.36, "O": 66.44, "P": 2.01, "Si": 28.19}, "how_its_cells_were_made": "The learned potential PET-MAD-S 1.6 cooled 6 melts of about 100 atoms (starting temperature 4300 to 4500 K) at 95 to 99 K/ps, with its pressure corrected to DFT's, to 45% of their starting temperature, and then to 300 K in a few ps. VASP, in r²SCAN+rVV10 without spin, then relaxed each glass's atoms and volume at 0 K. Springs kept the hot anions from pairing. So fast a quench leaves more disorder than a real glass has, and the composition may really crystallise or unmix.", "cell": "Number 2 of 6. One cell's values scatter about the glass's.", "atoms_in_the_cell": {"Al": 2, "O": 66, "P": 2, "Si": 29}, "structure": {"method": "A learned potential's quench, last relaxed in r²SCAN+rVV10 by our DFT code.", "cubic_cell_side_angstrom": 11.697, "positions_angstrom": {"Al": [[8.14, 1.58, 9.05], [3.86, 4.79, 9.93]], "O": [[6.7, 4.09, 0.45], [3.33, 10.93, 3.6], [10.36, 10.19, 5.79], [5.83, 1.56, 0.23], [10.97, 8.76, 3.65], [5.78, 0.1, 5.82], [9.27, 7.2, 9.4], [11.17, 8.43, 0.96], [8.35, 6.82, 4.28], [8.05, 9.36, 4.79], [0.13, 3.76, 3.35], [6.37, 2.66, 5.44], [4.92, 11.19, 1.5], [11.14, 3.88, 0.87], [10.9, 1.36, 0.61], [5.66, 6.08, 2.93], [5.97, 7.7, 4.94], [6.81, 6.7, 0.56], [2.9, 8.3, 3.88], [11.35, 6.49, 10.88], [3.85, 1.8, 5.83], [7.41, 9.0, 9.66], [5.73, 10.8, 10.73], [1.35, 11.68, 0.74], [7.02, 6.9, 7.99], [4.49, 7.72, 1.21], [8.2, 11.24, 6.61], [5.92, 5.16, 5.45], [5.12, 1.21, 3.59], [1.19, 10.07, 4.91], [0.01, 8.0, 6.08], [2.56, 3.06, 3.89], [10.54, 5.75, 5.39], [9.63, 2.25, 8.45], [1.37, 9.65, 2.34], [2.35, 4.64, 9.09], [1.19, 6.31, 4.45], [3.48, 0.58, 11.25], [6.14, 10.67, 8.15], [1.67, 2.37, 0.22], [0.56, 1.22, 2.9], [7.06, 5.41, 9.91], [9.65, 4.98, 2.98], [8.39, 4.34, 5.3], [8.08, 11.62, 9.71], [3.15, 1.3, 1.9], [10.16, 4.78, 9.2], [4.85, 3.4, 10.33], [0.26, 3.49, 7.79], [0.06, 6.1, 1.83], [2.8, 6.1, 2.32], [10.8, 10.82, 1.98], [6.97, 4.42, 7.61], [1.05, 2.03, 5.37], [4.94, 5.6, 8.65], [6.95, 1.48, 7.77], [2.56, 3.89, 6.58], [0.95, 5.87, 7.1], [9.01, 5.53, 11.49], [8.71, 8.73, 7.3], [6.86, 8.34, 2.6], [1.85, 7.43, 0.36], [11.52, 2.78, 10.18], [7.48, 2.66, 10.22], [3.69, 5.67, 11.43], [3.74, 6.11, 4.78]], "P": [[6.44, 5.57, 8.52], [2.43, 1.07, 0.56]], "Si": [[3.23, 6.7, 0.85], [5.1, 0.16, 0.03], [0.28, 7.07, 0.55], [5.31, 6.27, 4.51], [11.68, 2.65, 0.02], [6.9, 10.56, 9.59], [2.24, 9.74, 3.71], [5.29, 1.49, 5.19], [9.23, 5.48, 4.49], [8.82, 9.86, 6.13], [11.47, 9.36, 2.23], [1.0, 2.5, 3.8], [2.61, 6.69, 3.81], [6.75, 0.06, 7.11], [2.57, 2.71, 5.52], [11.49, 9.27, 5.13], [9.95, 5.99, 10.23], [7.34, 8.08, 4.14], [4.19, 0.26, 2.72], [7.4, 5.4, 11.54], [11.08, 4.7, 2.27], [10.74, 3.3, 8.84], [8.13, 8.01, 8.61], [1.55, 4.48, 7.72], [6.95, 4.07, 5.96], [11.68, 0.4, 1.63], [6.19, 2.93, 11.08], [5.94, 7.24, 1.8], [0.26, 6.44, 5.78]]}}, "density": {"method": "The volume that VASP's r²SCAN+rVV10 gave after the learned potential's quench.", "known_error": "It was 4% from the measured density (root mean square) in 45 oxide glasses and dense films.", "caution": "Some of these results are doubtful; see the notes after them.", "g_per_cm3": 2.06, "notes_on_the_results": {"caution": ["In this cell, 12% of the volume lies over 2.2 Å from any atom, where another cell of this glass has 3%. Such holes can put the density, the conductivity and the dielectric constants far under a dense film's."]}}, "thermal_conductivity": {"method": "Calculated by the harmonic theory of Allen and Feldman, in r²SCAN+rVV10 without spin, by our plane-wave PAW DFT code. That relaxed the cell's atoms again at its volume, to 0.003 eV/Å, and found its force constants by perturbation theory, at 500 eV and Γ. They were interpolated to 4×4×4 wavevectors, with the long-ranged forces of the Born charges. A mode's diffusivity sums its couplings to the others by the heat flux, and we gave that sum's delta function a Gaussian's standard deviation of 1.5 meV, which is four spacings of the lower half of the modes. The modes have Bose–Einstein statistics, and the structure is frozen at every temperature. Anharmonicity, the long free paths of sound waves, any electrons' heat and a film's interfaces are left out.", "known_error": "It usually reads low, and it failed its check on films. For about 55 bulk oxide glasses at room temperature, it gave a median 0.8 of the measured value, and 0.65 to 1.1 for eight in ten. About a quarter of those were measured as diffusivities, which we multiplied by our own heat capacities. For 19 oxide and nitride films the median was 0.8 too, but that range was 0.5 to 1.6, and it predicted the changes between one laboratory's films no better than assuming none. In–Zn and In–Ga–Zn oxides read 0.45 to 0.75, and no oxide of Hf or Zr could be checked. Other temperatures are nearly unchecked, and the cold values can be much lower still, as Si₃N₄'s was at 100 K.", "at_300_k_w_per_m_k": 0.813, "along_x_y_and_z_at_300_k_w_per_m_k": [0.888, 0.777, 0.773], "by_temperature_w_per_m_k": {"100 K": 0.406, "150 K": 0.564, "200 K": 0.674, "250 K": 0.753, "300 K": 0.813, "400 K": 0.894, "500 K": 0.946, "600 K": 0.98}}, "dielectric_response": {"method": "Perturbation theory in r²SCAN+rVV10 by our DFT code, on a shifted 2×2×2 mesh, with the ions' part from the harmonic modes at Γ. One soft mode can dominate that part in a cell.", "known_error": "These weren't themselves checked against measurements. In 356 oxide cells both constants were a median 2% above those of a method in VASP, whose static constant erred by about 25% against measured oxides. That one was 1.6 to 1.8 times too high for five of nine films with much La or Zr, and only 0.4 to 0.6 of the four highest measured constants, those of Nb₂O₅, SrTa₂O₆, LaLuO₃ and a bismuth borate.", "electronic_dielectric_constant": 2.04, "static_dielectric_constant": 3.54, "mean_born_charges_e": {"Al": 2.66, "O": -1.56, "P": 3.38, "Si": 3.12}}, "run_times": ["r²SCAN+rVV10 relaxation, perturbation theory with a field and Allen–Feldman sums in our DFT code (99 atoms): 700 s on 16 vCPUs (AMD EPYC)."]}